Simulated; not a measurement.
{"formula": "K2CaZr(C2O4)4·8H2O", "space_group": "I-4", "property": "surface energy and band edges", "of": {"face": "(1 0 0)", "termination": "O, with O (out of 3 O) at 0.92 Å, C at 1.21 Å, half a plane of H at 1.38 Å, C at 1.74 Å, 2 O (out of 3 O) at 1.91 Å, O at 2.13 Å, 2 H at 2.34 Å, 2 O at 2.58 Å and O at 3.00 Å beneath it as cut"}, "method": {"name": "r²SCAN+rVV10 on a slab, with HSE06 for the band edges that are marked so", "program": "dft", "known_error": "In our tests on ten faces, ionisation energies were on average 0.4 eV off in HSE06 and 0.8 in r²SCAN, and up to 1.1 and 1.7 too low (MgO), and seven faces' affinities 0.3 and 0.4 eV off on average, and up to 0.9 and 1.2; the surface energy is untested."}, "notes": ["The band edges are the crystal's own, and leave out the face's states in the gap.", "The cut isn't flat, but goes round some atoms.", "The cut breaks 4.1 Ca–O (2.39 to 2.47 Å) and 2.0 K–O (2.70 Å) bonds per nm², besides 6.1 H···O (1.82 to 1.91 Å) hydrogen bonds, for the two new faces together.", "The slab is bare and stoichiometric. A learned potential (PET-OMat) chose its cut and starting positions, from which r²SCAN+rVV10 relaxed it, with its middle held. A reconstruction may have been missed.", "The remaining notes are on the crystal's structure and ground state.", "The gap in r²SCAN+rVV10 is typically 20 to 30% too narrow, by our tests."], "caution": "Some of these results are doubtful; see the notes after them.", "structure": {"cell": {"a": 11.294, "c": 8.66}, "sites": [["K", "2a", 0, 0, 0], ["K", "2c", 0, 0.5, 0.25], ["Ca", "2b", 0, 0, 0.5], ["Zr", "2d", 0, 0.5, 0.75], ["H", "8g", 0.0911, 0.2459, 0.2624], ["H", "8g", 0.0917, 0.7413, 0.9906], ["H", "8g", 0.1684, 0.7499, 0.1394], ["H", "8g", 0.1678, 0.2509, 0.1123], ["C", "8g", 0.0015, 0.2782, 0.5465], ["C", "8g", 0.0072, 0.7685, 0.7122], ["O", "8g", 0.0035, 0.2062, 0.4386], ["O", "8g", 0.005, 0.687, 0.8154], ["O", "8g", 0.0066, 0.3899, 0.5367], ["O", "8g", 0.016, 0.8755, 0.7341], ["O", "8g", 0.1469, 0.2951, 0.2057], ["O", "8g", 0.1478, 0.792, 0.044]], "relaxed_in": "r²SCAN+rVV10", "starting_structure": "a measured one from the Crystallography Open Database", "slab": {"atoms": 156, "thickness_A": 16.9, "surface_cell": {"a": 8.66, "b": 11.29, "gamma": 90.0}}}, "values": {"surface_energy_J_per_m2": 0.45, "ionisation_energy_eV": 7.42, "electron_affinity_eV": 3.82, "ionisation_energy_hse06_eV": 8.3, "electron_affinity_hse06_eV": 3.39, "gap_at_face_eV": 2.63, "filled_surface_states_above_valence_top_eV": 0.86, "empty_surface_states_below_conduction_bottom_eV": 0.11, "tensile_surface_stress_averaged_over_directions_N_per_m": 0.1, "outer_atoms_move_out_from_slab_middle_A": {"O": -0.95}}, "ground_state": {"method": "r²SCAN+rVV10", "program": "dft", "energy_above_hull_meV_per_atom": 35, "magnetic_order": "none"}, "notes_on_the_results": {"notes": ["Relaxing moves O atoms by up to 2.3 Å, so the values are of a face that has rearranged, and may no longer end as it was cut."]}, "run_times": {"this_property": ["The learned potential PET-OMat, first guess at the structure, which DFT may not use (52 atoms): 22 s on 4 vCPUs (AMD EPYC).", "The learned potential PET-OMat, screening and relaxations of candidate slabs, 7 runs: from 11 s (at most 128 atoms) to 19 min (at most 200 atoms, 7 faces) on 16 vCPUs, summing to 52 min.", "r²SCAN+rVV10 single point, 17 runs: from 13 s (52 atoms, 30 k-points) to 22 min (260 atoms, 24 k-points, cell with vacuum) on 16 vCPUs, summing to 65 min.", "r²SCAN+rVV10 relaxation in a fixed cell, 4 runs (4 k-points, cell with vacuum): from 52 s (104 atoms, 8 steps) to 7.4 min (260 atoms, 14 steps) on 16 vCPUs (Intel Xeon), summing to 14 min.", "r²SCAN+rVV10 single point with band energies, 3 runs: from 9 s (52 atoms, 3×3×3 k-mesh, bands at 1 k-point) to 4.5 min (260 atoms, 6 k-points, bands at 14 k-points, cell with vacuum) on 16 vCPUs, summing to 7.1 min.", "HSE06 single point with band energies (52 atoms, 3×3×3 k-mesh, bands at 1 k-point): 30 s on 16 vCPUs (AMD EPYC).", "HSE06 single point (104 atoms, 4 k-points, cell with vacuum): 3.5 min on 16 vCPUs (Intel Xeon).", "Together these used 38 vCPU-hours.", "These runs were for 6 cuts of its faces together."]}}